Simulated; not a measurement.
{"formula": "Ba2ZnHfTe5", "space_group": "Cmc2_1", "property": "effective masses", "method": {"name": "r²SCAN+rVV10 without spin–orbit coupling or phonons, as the bare bands' conductivity masses, averaged over each edge's carriers at 300 K", "program": "The DFT code and BoltzTraP2 26.3.1", "known_error": "In our tests against HSE06 with spin–orbit coupling, r²SCAN's mean masses were 8% off for the electrons of 12 semiconductors and 13% off for the holes of nine, which were mostly too light."}, "notes": ["A carrier's mass is the harmonic mean over directions.", "The distance to the next band is the least at one k-point, among the states within 0.1 eV of the edge.", "Spin–orbit coupling on its heavy atoms can change the masses markedly.", "Coordinates of k are in the reciprocal axes of the conventional cell.", "The remaining notes are on the crystal's structure and ground state.", "The ground state's band edges weren't searched for again with spin–orbit coupling, so its gap with that may be too wide. The ground state's two gaps alone don't show whether spin–orbit coupling has inverted the bands.", "With spin–orbit coupling a gap in r²SCAN+rVV10 is usually too narrow, unless the bands are inverted, so it needn't be nearer the real one than the gap without."], "caution": "The crystal's structure or ground state is in some doubt; see the notes after the results.", "values": {"electron_mass_mₑ": 0.43, "electron_masses_by_direction_mₑ": {"along a": 0.17, "along c": 1.2, "along b": 4.5}, "electron_density_of_states_mass_mₑ": 0.8, "effective_density_of_conduction_states_at_300_K_per_cm3": 1.8e+19, "conduction_bottom_at": "zone-boundary point k = (0, 1, 0)", "distance_to_the_next_conduction_band_eV": 0.12, "hole_mass_mₑ": 0.86, "hole_masses_by_direction_mₑ": {"along a": 0.78, "along c": 0.82, "along b": 1.0}, "hole_density_of_states_mass_mₑ": 1.0, "effective_density_of_valence_states_at_300_K_per_cm3": 2.6e+19, "valence_top_at": "Γ", "distance_to_the_next_valence_band_eV": 0.01}, "structure": {"cell": {"a": 4.392, "b": 19.973, "c": 13.856}, "sites": [["Ba", "4a", 0, 0.1148, 0], ["Ba", "4a", 0, 0.1264, 0.3775], ["Zn", "4a", 0, 0.439, 0.2494], ["Hf", "4a", 0, 0.206, 0.6738], ["Te", "4a", 0, 0.0601, 0.6423], ["Te", "4a", 0, 0.2882, 0.0351], ["Te", "4a", 0, 0.3036, 0.3179], ["Te", "4a", 0, 0.348, 0.6858], ["Te", "4a", 0, 0.4998, 0.4125]], "relaxed_in": "r²SCAN+rVV10", "starting_structure": "a calculated one from the Alexandria database"}, "ground_state": {"method": "r²SCAN+rVV10", "program": "dft", "energy_above_hull_meV_per_atom": 29, "magnetic_order": "none"}, "notes_on_the_results": {"notes": ["The remaining notes are on the crystal's structure and ground state.", "In r²SCAN+rVV10, a gap as narrow as this crystal's is often half the real one, or less."]}, "run_times": {"this_property": ["r²SCAN+rVV10 single point with band energies, 6 runs (18 atoms, 80 k-points): from 32 s (bands at 28 k-points) to 2.3 min (bands at 249 k-points) on 16 vCPUs (AMD EPYC), summing to 9.8 min.", "BoltzTraP2, band interpolation and Boltzmann transport (18 atoms, 7 bands, 585 irreducible k-points): 16 s on 4 vCPUs (AMD EPYC).", "Together these used 2.6 vCPU-hours."]}}